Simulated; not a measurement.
{"title": "Diffusion of Be through V₂N, by V vacancies", "series": ["Be in conducting nitrides, on a metal's site", "Guests in V₂N, on the V site"], "method": "Plane-wave PAW DFT in our DFT code, in a neutral periodic cell of the ideal crystal, of fixed size, at 0 K, with no zero-point energy or spin–orbit coupling. The learned potential PET-MAD-S 1.6 proposed starting structures, and gives none of the values. r²SCAN relaxed them with quicker settings: a 2×2×2 k-mesh, a smearing of 0.2 eV, coarser grids, larger cores for a host's late metals, and plane waves that fade out around 390 eV. r²SCAN's energies are single points at those structures, on a 6×6×6 mesh (interpolated from a coarser one) with that cutoff at 510 eV and a search for lower electronic and magnetic states, and are extrapolated from a smearing of 0.1 eV to none. PBEsol, RPBE and optB86b-vdW gave single points on the coarse mesh, with spin only where r²SCAN has moments and with those structures stretched to each one's own lattice, and take r²SCAN's correction for the mesh.", "search": "The potential found 24 forms and tried 82 paths between them. r²SCAN then made 17 relaxations, screened the saddles that could matter by single points, and made 12 climbing-image elastic bands, from bent starts. No saddle's vibrations were calculated. The search allows one vacancy, within 5.0 Å of the guest, and at most one host atom on a wrong site, so it leaves out clusters of vacancies. This is diffusion through the perfect lattice, while in a real film grain boundaries are often much faster.", "definitions": "The migration barrier is the highest saddle of the lowest path found on which the guest can travel without end, over the defect's lowest form. The pair has to travel as a whole, so the vacancy must also get round the guest, or leave it and come back. A binding energy is positive where the two attract. The activation energies are the highest saddle over the lone guest on its site, with and without the cost of making the vacancy, and hold at low temperature while few guests are paired. But where a vacancy costs less than the binding energy, most guests on these sites are paired in equilibrium, so the one with equilibrium vacancies counts from the pair, and equals the migration barrier. Clusters aren't allowed for. A guest that prefers another sort of site has to pay that difference too. A removed host atom goes to a reservoir at either of two limits. Each is where the host meets that pure element (body-centred cubic V; N₂ gas) or, if that comes first, where the other element's vacancies cost nothing. Each method has its own limits, which are named as in r²SCAN. These are outer bounds, which ignore antisites, the host's other compounds and any that the guest would form. A relaxation volume is by how much the defect would swell the crystal at a fixed shape (which the bulk modulus also assumes), and directions are on the conventional cell's three axes.", "known_errors": "Against measurements, the main method's activation energies with equilibrium vacancies, taken at a pure element's chemical potential or midway between the two and not at these records' narrower limits, were 51% off on average (2.25 eV, and at worst 101% too high, for Mo in MoSi₂) for 10 cases in TiC, ZrC, NbC, NiAl, MoSi₂, TiSi₂, CoSi₂ and TiN, and 9 were too high. That misses our mark for the values. The other functionals erred alike. The cell's size and the search's limits explain a part. The rest, which wasn't tested, is probably that real samples are off stoichiometry, and diffuse by clusters of defects or along boundaries. So diffusion in a real film may be many decades faster. The barrier wasn't checked apart from the other terms. In tests, a final mesh 1.6 times as dense moved 9 barriers by 0.01 eV on average (0.4% of their size, and 0.03 eV at most), and 21 vacancies' formation energies by 0.03 eV on average (1.4% of their size, and 0.13 eV at most). Cells of twice the size moved 14 barriers by 0.09 eV on average (3.0% of their size, and 0.39 eV at most), and 12 vacancies' formation energies by 0.07 eV on average (2.3% of their size, and 0.29 eV at most). VASP in our DFT code's place moved 7 barriers by 0.01 eV on average (0.3% of their size, and 0.02 eV at most), and 4 vacancies' formation energies by 0.01 eV on average (0.3% of their size, and 0.02 eV at most). The search can miss a lower path or form. Of 53 routes that a test searched again, twice as hard and with other potentials, 4 ended with a saddle or a resting form over 0.1 eV lower, and 2 with one that much higher, by up to 23% of the barrier. Binding energies are less sure in proportion. The denser mesh moved 7 of them by 0.03 eV on average (9% of their size, and 0.06 eV at most), and the larger cells moved 10 by 0.04 eV (10%, and 0.14 eV at most).", "doubts": ["Some of these results are doubtful; see the notes after them."], "host": {"name": "V₂N", "structure": "ε-Fe₂N type, a hexagonal metal with half its octahedral holes filled", "space_group": "P-31m (162)", "r²SCAN lattice constants, Å": [4.876, 4.876, 4.515], "r²SCAN bulk modulus, GPa": 287, "supercell": "108 sites, at least 10.75 Å from their images", "formation energy, eV per atom": {"r²SCAN": -1.1, "PBEsol": -1.12, "RPBE": -0.85, "optB86b-vdW": -1.1}, "r²SCAN mean Bader charges, e": {"V": 0.89, "N": -1.79}, "r²SCAN chemical potentials, in eV from the pure elements'": {"V-rich": {"V": 0.0, "N": -3.29}, "N-rich": {"V": -1.64, "N": 0.0}}}, "values": {"migration barrier, eV": {"r²SCAN": 2.55, "PBEsol": 2.58, "RPBE": 2.48, "optB86b-vdW": 2.47}, "vacancy's formation energy, eV": {"against pure V": {"r²SCAN": 2.77, "PBEsol": 3.0, "RPBE": 2.48, "optB86b-vdW": 2.88}, "V-rich": {"r²SCAN": 2.77, "PBEsol": 3.0, "RPBE": 2.48, "optB86b-vdW": 2.88}, "N-rich": {"r²SCAN": 1.13, "PBEsol": 1.31, "RPBE": 1.21, "optB86b-vdW": 1.23}}, "activation energy with equilibrium vacancies, eV": {"V-rich": {"r²SCAN": 4.9, "PBEsol": 5.2, "RPBE": 4.6, "optB86b-vdW": 4.96}, "N-rich": {"r²SCAN": 3.26, "PBEsol": 3.52, "RPBE": 3.33, "optB86b-vdW": 3.31}}, "binding energy of the lowest pair, eV": {"r²SCAN": 0.41, "PBEsol": 0.38, "RPBE": 0.37, "optB86b-vdW": 0.39}, "activation energy at a fixed concentration of vacancies, eV": {"r²SCAN": 2.13, "PBEsol": 2.2, "RPBE": 2.12, "optB86b-vdW": 2.08}, "r²SCAN binding energy of a pair 4.51 Å apart, partly with the quicker settings, eV": -0.01, "the path's highest hop that moves the guest": {"in which": "the guest moves 2.77 Å", "its top over the lowest pair, eV": {"r²SCAN": 1.14, "PBEsol": 1.15, "RPBE": 1.05, "optB86b-vdW": 1.11}}, "directions": "That barrier is for travel along [0 0 1] or any equivalent. A vacancy that goes further than 5.0 Å from the guest wasn't tried, and might open more directions at that barrier.", "migration barrier in all three dimensions (an upper bound), eV": {"r²SCAN": 2.62, "PBEsol": 2.7, "RPBE": 2.48, "optB86b-vdW": 2.6}, "agreement": "r²SCAN, PBEsol, RPBE and optB86b-vdW put the migration barrier from 2.47 to 2.58 eV, a spread of 4% of r²SCAN's value."}, "rates": {"about": "Each is log₁₀ of a rate in s⁻¹, as ν exp(−E/kT) with that functional's energy. ν is 5.4 THz, the frequency in a sine-shaped well of the limiting hop's r²SCAN height, length and mass. That leaves out the entropy and the number of equivalent hops, which can add two or more decades, and an error of 0.1 eV is 0.75 decades at 400 °C.", "one pair's passages over the highest saddle": {"100 °C": {"r²SCAN": -21.7, "PBEsol": -22.1, "RPBE": -20.8, "optB86b-vdW": -20.6}, "400 °C": {"r²SCAN": -6.3, "PBEsol": -6.6, "RPBE": -5.8, "optB86b-vdW": -5.7}, "800 °C": {"r²SCAN": 0.8, "PBEsol": 0.6, "RPBE": 1.1, "optB86b-vdW": 1.1}}}, "the lowest form, in r²SCAN": {"form": "The guest is on a site of V, 0.33 Å from its centre. Empty site: V (3.1 Å from the guest).", "guest's nearest atoms' distances, Å": {"N": [1.82, 1.82, 1.84]}, "guest's Bader charge, e": 1.58, "guest's Bader volume, Å³": 2.5, "guest's moment, μB": 0.0, "relaxation volume, Å³": -6.2, "atoms around the guest (x y z from it, Å)": "N -0.70 -1.48 -0.79; N 1.63 -0.14 -0.79; N -0.64 1.11 1.32; V -1.55 -0.17 -2.03; V 0.93 1.26 -2.03; V 0.88 -1.52 -2.02; V -2.36 1.26 0.29; V 0.09 2.67 0.29; V -2.35 -1.54 0.29; V 2.51 1.27 0.29; V -1.55 -0.19 2.50; V 0.95 1.25 2.50; V 0.07 -2.94 0.29; V 2.51 -1.53 0.29; N -3.17 -0.14 -0.87; N 1.70 2.67 -0.87; N -0.73 1.26 -3.14"}, "the highest saddle, in r²SCAN": {"on a hop in which": "an atom of V moves 2.65 Å", "that atom's nearest atoms' distances, Å": {"N": [1.9, 2.14, 2.43], "V": [2.32, 2.36]}, "guest's nearest atoms' distances, Å": {"N": [1.83, 1.91, 1.94]}, "guest's Bader charge, e": 1.43, "guest's Bader volume, Å³": 3.4, "guest's moment, μB": 0.0, "relaxation volume, Å³": -4.7, "atoms around the guest (x y z from it, Å)": "N -0.80 -1.24 -1.09; N 1.57 0.12 -1.08; N -0.76 1.42 1.08; V -0.04 -2.66 0.02; V -1.63 0.07 2.17; V 0.81 -1.28 -2.26; V 2.43 -1.27 0.02; V -2.44 -1.28 0.04; V 0.87 -1.29 2.29; V 0.83 2.47 1.00; V -1.61 0.09 -2.28; V 0.84 1.54 -2.22; V -2.43 1.51 0.03; V 2.62 1.47 -0.08; N 1.63 -2.71 1.12; N -3.23 0.12 -1.12; N 1.54 2.90 -0.98"}, "path": {"about": "Energies here are r²SCAN's with the quicker settings, over form A, which is the lowest with the final ones. These hops can be repeated without end, and each round advances the guest by 4.51 Å along [0 0 1] on average.", "forms": {"A": {"energy, eV": 0.0, "form": "The guest is on a site of V, 0.33 Å from its centre. Empty site: V (3.1 Å from the guest)."}, "B": {"energy, eV": 0.35, "form": "The guest is on a site of V, 0.14 Å from its centre. Empty site: V (4.1 Å from the guest)."}, "C": {"energy, eV": 0.4, "form": "The guest is on a site of V, 0.04 Å from its centre. Empty site: V (2.8 Å from the guest)."}, "D": {"energy, eV": 0.63, "form": "The guest is on a site of V, 0.03 Å from its centre. Empty site: V (2.8 Å from the guest)."}, "E": {"energy, eV": 0.58, "form": "The guest lies off the sites, 1.4 Å from the nearest. Empty sites: V (1.4 Å from the guest), V (1.4 Å from the guest)."}, "F": {"energy, eV": 0.38, "form": "The guest is on a site of V, 0.27 Å from its centre. Empty site: V (2.8 Å from the guest)."}}, "hops": [{"from": "B", "to": "C", "in which": "an atom of V moves 2.61 Å", "top, eV": 2.4}, {"from": "C", "to": "D", "in which": "an atom of V moves 2.65 Å", "top, eV": 2.56}, {"from": "D", "to": "E", "in which": "the guest moves 1.42 Å", "top, eV": 0.68}, {"from": "E", "to": "D", "in which": "the guest moves 1.42 Å", "top, eV": 0.68}, {"from": "D", "to": "C", "in which": "an atom of V moves 2.65 Å", "top, eV": 2.56}, {"from": "C", "to": "F", "in which": "an atom of V moves 2.81 Å", "top, eV": 2.66}, {"from": "F", "to": "F", "in which": "the guest moves 2.77 Å", "top, eV": 1.17}, {"from": "F", "to": "C", "in which": "an atom of V moves 2.81 Å", "top, eV": 2.66}, {"from": "C", "to": "B", "in which": "an atom of V moves 2.61 Å", "top, eV": 2.4}]}, "notes_on_the_results": {"doubts": ["The final run for another saddle fell 0.12 eV into another electronic or magnetic state, and the atoms weren't relaxed again."]}, "run_times": ["r²SCAN relaxation of the perfect supercell, in our DFT code (108 atoms): 55 s on 16 vCPUs (AMD EPYC).", "r²SCAN single points at the full cutoff, on the fine mesh with a search for lower electronic states, and on the coarse mesh, in our DFT code, 2 runs (107 to 108 atoms): 657 to 684 s each on 16 vCPUs (AMD EPYC).", "single points in PBEsol, RPBE, optB86b-vdW, in our DFT code, 2 runs (107 to 108 atoms): 103 to 105 s each on 8 vCPUs (AMD EPYC).", "relaxations of a reference crystal or molecule in each functional, in our DFT code, 8 runs (1 to 9 atoms): 6 to 49 s each on 8 vCPUs (AMD EPYC).", "a search for forms and paths with the learned potential PET-MAD-S 1.6, which only proposes structures (107 atoms): 799 s on 8 vCPUs (AMD EPYC).", "a stretch of the search for the lowest path, which is many r²SCAN relaxations and elastic bands, in our DFT code (107 atoms): 280 s on one H100.", "r²SCAN single points at the full cutoff, on the fine mesh with a search for lower electronic states, and on the coarse mesh, in our DFT code, 7 runs (107 to 108 atoms): 35 to 46 s each on one H100.", "single points in PBEsol, RPBE, optB86b-vdW, in our DFT code, 2 runs (107 to 108 atoms): 16 to 69 s each on one H100.", "a search for single sites' forms with the learned potential PET-MAD-S 1.6, which only proposes structures, 2 runs (107 to 108 atoms): 64 to 533 s each on 4 vCPUs (AMD EPYC, Intel Xeon).", "r²SCAN relaxations of one site, in our DFT code, 2 runs (107 to 108 atoms): 84 to 436 s each on 8 vCPUs (AMD EPYC, AMD EPYC 9755)."]}